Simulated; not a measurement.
{"formula": "PtSn2", "space_group": "P2_1/c", "property": "Bader charges", "method": {"name": "r²SCAN, with Bader's analysis of the density", "program": "our DFT code", "known_error": "In our tests on over 100 crystals, our DFT code's and VASP's mean charges of an element differed by 0.01 e in the median, and by about 0.3 e at most, in perchlorates, where our DFT code's match a calculation with all the electrons."}, "notes": ["A Bader charge is not an oxidation state: in a salt it's usually smaller, and in an alloy it also counts how the atoms share the space.", "Our own script averages the atoms' charges, and gives any maximum of the density on a bond between two like atoms of a non-metal or metalloid to those atoms.", "Electrons between the atoms, as in an electride, count as an atom's unless the density has a maximum there.", "The values leave out spin–orbit coupling."], "values": {"mean_charges_e": {"Pt": -1.17, "Sn": 0.59}, "mean_basin_volumes_Å3": {"Pt": 24.3, "Sn": 22.7}}, "structure": {"cell": {"a": 6.936, "b": 6.599, "c": 6.9, "beta": 118.05}, "sites": [["Pt", "4e", 0.2287, 0.0042, 0.2089], ["Sn", "4e", 0.1496, 0.634, 0.3152], ["Sn", "4e", 0.361, 0.1331, 0.6277]], "relaxed_in": "r²SCAN", "starting_structure": "a calculated one from the Open Quantum Materials Database"}, "ground_state": {"method": "r²SCAN", "program": "our DFT code", "energy_above_hull_meV_per_atom": 14, "magnetic_order": "none"}, "notes_on_the_results": {"notes": ["The remaining notes are on the crystal's structure and ground state.", "The crystal lies 14 meV per atom above another structure of this formula, a measured one (COD 1539835) in space group Fm-3m."]}, "run_times": {"this_property": ["Our DFT code, r²SCAN single point with Bader charges (12 atoms, 300 k-points): 18 s on 16 vCPUs (Intel Xeon)."]}}